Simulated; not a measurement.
{"formula": "LaPdBN", "space_group": "P4/nmm", "property": "Bader charges", "method": {"name": "r²SCAN, with Bader's analysis of the density", "program": "our DFT code", "known_error": "In our tests on over 100 crystals, our DFT code's and VASP's mean charges of an element differed by 0.01 e in the median, and by about 0.3 e at most, in perchlorates, where our DFT code's match a calculation with all the electrons."}, "notes": ["A Bader charge is not an oxidation state: in a salt it's usually smaller, and in an alloy it also counts how the atoms share the space.", "Our own script averages the atoms' charges, and gives any maximum of the density on a bond between two like atoms of a non-metal or metalloid to those atoms.", "Electrons between the atoms, as in an electride, count as an atom's unless the density has a maximum there."], "structure": {"origin_choice": 2, "cell": {"a": 3.851, "c": 7.814}, "sites": [["La", "2c", 0.25, 0.25, 0.3334], ["Pd", "2a", 0.75, 0.25, 0], ["B", "2c", 0.25, 0.25, 0.8353], ["N", "2c", 0.25, 0.25, 0.6547]], "relaxed_in": "r²SCAN", "starting_structure": "a calculated one from the Alexandria database"}, "values": {"mean_charges_e": {"La": 1.72, "Pd": -0.42, "B": 0.8, "N": -2.1}, "mean_basin_volumes_Å3": {"La": 19.8, "Pd": 16.7, "B": 6.2, "N": 15.3}}, "ground_state": {"method": "r²SCAN", "program": "our DFT code", "energy_above_hull_meV_per_atom": 50, "magnetic_order": "none"}, "run_times": {"this_property": ["Our DFT code, r²SCAN single point with Bader charges (8 atoms, 810 k-points): 21 s on 4 vCPUs (Intel Xeon)."]}}